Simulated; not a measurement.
{"formula": "NiRhGa2", "space_group": "P4/mmm", "property": "optical response and colour of a metal", "method": {"name": "r²SCAN", "program": "dft", "known_error": "In our tests on 21 metals, its reflectance near 633 nm missed the measured one by 4 percentage points in the median, but by 19 to 28 in copper, TiN and AuAl₂, and in an earlier test by 38 in VN."}, "notes": ["The spectrum is that of independent particles, without local fields or spin–orbit coupling. The free electrons' damping isn't calculated, but taken as 0.1 eV. The transitions between bands are smeared by 0.1 eV, and their lifetimes, which would smooth peaks and dips, are left out.", "A reflectance is a flat surface's at normal incidence, and the colour is that of its mirror reflection in daylight. They and ε are means over polarisations. The film is free-standing and has that mean ε, and the sunlight is AM1.5G. The sphere is far smaller than the wavelength, and a value for a range is a mean over photon energy.", "The lowest plasmon is taken as the first energy at which ε₁ rises through zero with an ε₂ under 2, or under 5 if that zero is sharp. The strongest peak of energy loss can lie far higher. Over 8 eV ε₁ often grazes zero, so the plasmon can be many eV wide, and another zero could have counted. Its energy hasn't been tested against measurement."], "values": {"unscreened_plasma_energy_of_free_electrons_eV": 5.19, "least_unscreened_plasma_energy_over_polarisations_eV": 4.65, "polarisation_of_plasmon_and_onset": "across c", "lowest_plasmon_eV": 18.91, "interband_onset_eV": null, "reflectance_percent": {"450 nm": 43, "550 nm": 43, "633 nm": 47, "650 nm": 48}, "permittivity_at_633_nm": {"ε1": -0.92, "ε2": 12}, "interband_ε2": {"0.5 eV": 36, "0.75 eV": 34, "1 eV": 30, "1.25 eV": 23, "1.5 eV": 16, "2 eV": 12, "3 eV": 12, "5 eV": 7.1}, "plasmonic_quality_−ε1/ε2_at_633_nm": 0.08, "colour_CIELAB": {"L*": 72, "a*": 3, "b*": 1, "C*": 3}, "sunlight_absorbed_by_an_opaque_piece_percent": 42, "daylight_through_a_10_nm_film_percent": 36, "width_of_hyperbolic_range_eV": 0.0, "absorption_of_a_small_sphere_in_water_um2_per_um3": {"400 to 700 nm": 19, "700 to 1350 nm": 6.9}, "mean_interband_ε2_from_800_to_2500_nm": 28}, "structure": {"cell": {"a": 2.977, "c": 5.76}, "sites": [["Ni", "1a", 0, 0, 0], ["Rh", "1b", 0, 0, 0.5], ["Ga", "2h", 0.5, 0.5, 0.2361]], "relaxed_in": "r²SCAN", "starting_structure": "a calculated one from the Alexandria database"}, "ground_state": {"method": "r²SCAN", "program": "dft", "energy_above_hull_meV_per_atom": 47, "magnetic_order": "none"}, "notes_on_the_results": {"notes": ["The free electrons' plasma energy is 5.19 eV (5.4 across c and 4.7 along c). The plasmon is given for light polarised across c, where the crystal conducts best. That polarisation's ε₁ first rises through zero at 2.22 eV, but with an ε₂ of 12 that is too damped to count as a plasmon. The lowest zero that is sharp, or has little loss, is the plasmon at 18.91 eV.", "Up to 8 eV, the mean ε₂ of the transitions between bands has a local peak of 13 at 6.6 eV. For light polarised across c, the ε₂ of the transitions between bands is already over 1 at 0.3 eV, the lowest energy that is looked at, so no onset is given. A clear window, in which it stays under 1 just above the plasmon, is looked for only where the plasmon lies under 5 eV.", "At 633 nm, depending on the polarisation, it reflects 48% across c and 45% along c, a contrast of 2 points by the unrounded values.", "Between 0.5 and 5 eV, a small sphere of it in water absorbs with its most prominent peak at 3.88 eV, where its cross-section for each volume is 42 μm² per μm³ and ε is 0.92 + 6.4i. The sphere's plasmon needs ε₁ near −3.5 and a small ε₂.", "From 1.99 eV to 2.22 eV, ε₁ is negative for one polarisation and positive for another, and that is the widest of several such stretches. But to count as hyperbolic it has to be larger in size than ε₂ in both, and no such range is 0.05 eV wide. Within that stretch it comes nearest at 2.07 eV, where ε is −0.66 + 13i across c and 0.62 + 11i along c."]}, "run_times": {"this_property": ["r²SCAN single point with independent-particle optics (4 atoms, 1,152 k-points, 59 bands, k·p interpolation between the k-points): 58 s on 4 vCPUs (AMD EPYC)."]}}